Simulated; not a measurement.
{"formula": "CdZn2Te3", "space_group": "Cc", "property": "point defect", "of": {"defect": "Li on Zn's site", "site": ["Zn", "4a", 0.0008, 0.2542, 0.5026]}, "method": {"name": "r²SCAN+rVV10 supercell at one k-point, searched from several starting structures in PBEsol, corrected for its size, and set against HSE06's band edges", "program": "VASP 6.6.1, with our DFT code for the band edges and the permittivity, and pydefect 0.10.1 for the correction", "known_error": "Twenty-four acceptors' levels were 0.26 eV from measured ones on average, and mostly too deep; formation energies were 0.5 eV off for Schottky and Frenkel pairs, nearly all in halides, and a like calculation of neutral oxygen vacancies was 0.8 eV off."}, "notes": ["Only the nearest neighbours are listed, so longer bonds may be left out.", "The remaining notes are on the crystal's structure and ground state.", "The gap in r²SCAN+rVV10 is typically 20 to 30% too narrow, by our tests.", "With spin–orbit coupling a gap in r²SCAN+rVV10 is usually too narrow, so it needn't be nearer the real one than the gap without."], "structure": {"cell": {"a": 7.614, "b": 13.23, "c": 7.596, "beta": 109.18}, "sites": [["Cd", "4a", 0, 0.086, 0], ["Zn", "4a", 0.0006, 0.4169, 0.0019], ["Zn", "4a", 0.0008, 0.2542, 0.5026], ["Te", "4a", 0.1092, 0.4183, 0.3699], ["Te", "4a", 0.133, 0.2598, 0.8716], ["Te", "4a", 0.1357, 0.0927, 0.3904]], "relaxed_in": "r²SCAN+rVV10", "starting_structure": "a calculated one from the Alexandria database"}, "values": {"host_band_gap_eV": 2.01, "stable_charges": [0, -1], "transition_levels": [{"charges": "0/-1", "above_valence_band_eV": 0.06, "below_conduction_band_eV": 1.96, "kind": "shallow acceptor"}], "formation_energy_with_fermi_level_at_valence_band_top_eV": {"0": 0.9, "-1": 0.95}, "formation_energy_with_fermi_level_in_mid_gap_eV": -0.05, "growth_for_these_energies": {"favours_the_defect": "most", "chemical_potentials_from_elements_at_0_K_eV": {"Li": -1.77, "Zn": -1.07}, "in_equilibrium_with": ["the phases into which the crystal would decompose, in its place", "elemental Te", "solid ZnTe from the Materials Project", "solid Li₂Te from the Materials Project"]}}, "ground_state": {"method": "r²SCAN+rVV10", "program": "our DFT code", "energy_above_hull_meV_per_atom": 5, "magnetic_order": "none"}, "notes_on_the_results": {"notes": ["Charges from +1 to −1 were calculated, in a supercell of 48 atoms whose images lie 11.6 Å apart. There, at one mean-value k-point, away from Γ, VASP relaxed eight defect structures with PBEsol, and then, with r²SCAN+rVV10, the best at each charge that the defect held. A relaxation stops, often at its first step in the second functional, once it is predicted to gain under 4 meV more in the first or 8 meV in the second, and that gain is counted. One that runs out of steps may have up to 50 meV left. The size correction (after Kumagai and Oba) uses a static permittivity of 10.4 to 10.5 by axis. Of two sites it is on the one that is lowest at a charge of −1, by 0.03 eV in PBEsol. Its other charges were started only there, and on another site its levels may differ.", "Aligned by the mean electrostatic potential, HSE06's valence-band top lies 0.25 eV below r²SCAN+rVV10's, and its conduction-band bottom 0.21 eV above r²SCAN+rVV10's, whose gap is 1.56 eV with the supercell's settings. These values leave out spin–orbit coupling, which narrows the ground state's gap by 0.27 eV. Unless it is said below, a deep level stays put while those edges move, so its depth changes by that edge's shift.", "The level (0/−1) is shallow: no deeper state of its hole was found by a search that began in PBEsol, and a hydrogen-like model with a calculated band mass of 0.45 free-electron masses binds it by roughly 0.056 eV.", "At a charge of −1, it has 4 Te at 2.67 Å, where Zn had 4 Te at 2.64 Å.", "These energies put the crystal 5 meV per atom above its competing phases of other formulas, which is within the functional's error, so it is taken as level with them, which narrows the chemical potentials' range or fixes them.", "With the Fermi level less than 1.06 eV below the conduction-band bottom its energy is below zero, so it would form until it had pushed the Fermi level back."]}, "run_times": {"this_property": ["Our DFT code, r²SCAN single point, 2 runs (12 atoms): 14 s (3×3×3 k-mesh) and 1.9 min (5×5×5 k-mesh) on 4 vCPUs.", "Our DFT code, r²SCAN single point with band energies (12 atoms, 3×3×3 k-mesh, bands at 72 k-points): 14 s on 16 vCPUs (AMD EPYC).", "Our DFT code, r²SCAN single point with band energies (12 atoms, 3×3×3 k-mesh, bands at 5 k-points): 17 s on 4 vCPUs (Intel Xeon Platinum 8488C).", "Our DFT code, HSE06 single point (12 atoms, 3×3×3 k-mesh): 80 s on 16 vCPUs (Intel Xeon).", "Our DFT code, r²SCAN single point with band energies (12 atoms, 4×4×4 k-mesh, bands at 4 k-points): 27 s on 4 vCPUs (Intel Xeon Platinum 8488C).", "Our DFT code, r²SCAN DFPT Γ-point phonons, permittivity and Born charges with their ground state (12 atoms, 36 k-points, 135-point k-mesh for the density and further k-points of its own for the field's response): 2.5 min on 16 vCPUs (AMD EPYC).", "pydefect, finite-size charge corrections, 7 runs: 2 to 3 s each on 4 vCPUs (AMD EPYC), summing to 15 s.", "Its runs, timed or not, include those on the perfect crystal, and any on an element, but not those behind its hull of competing phases."]}}